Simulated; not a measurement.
{"formula": "BaPd2SnS4", "space_group": "C2", "property": "relaxed structure and formation energy", "method": {"name": "r²SCAN", "program": "dft", "known_error": "On compounds other than oxides and halides in our tests, it missed measured formation enthalpies by 0.06 eV per atom and volumes by 1.6% on average. Its competing phases and elements may have used any of our builds. Put on one zero, their energies agreed within 0.13 meV per atom in nine of ten, but about one magnetic run in fifty ended in another state."}, "notes": ["A learned potential took the relaxation's first steps, and DFT finished it. No distortion of lower symmetry was looked for, except any that an order of spins or orbitals brings, so the crystal may be unstable against one.", "The values with spin–orbit coupling rest on a further run, with no atom moved. All the others leave it out.", "The hull is built from a list of measured and predicted phases of these elements, in the same method. Most of those were relaxed by a learned potential and then loosely by DFT, which in a few left the potential's cell as it was.", "In our tests the cohesive energies of 22 transition metals missed by 0.4 eV per atom on average, and a compound carries its elements' errors in proportion.", "A label such as S1 counts that element's sites, in the structure's order.", "Our list of phases has no other structure of this formula, so none was compared."], "structure": {"cell": {"a": 11.508, "b": 5.301, "c": 8.024, "beta": 131.22}, "sites": [["Ba", "2a", 0, 0, 0], ["Pd", "4c", 0.1499, 0.8403, 0.5613], ["Sn", "2b", 0, 0.4112, 0.5], ["S", "4c", 0.1198, 0.5213, 0.3249], ["S", "4c", 0.1815, 0.1311, 0.8094]], "relaxed_in": "r²SCAN", "before_relaxation": {"source": "a calculated one from the Alexandria database", "space_group": "C2", "cell": {"a": 11.53, "b": 5.339, "c": 8.066, "beta": 130.48}, "sites": [["Ba", "2a", 0, 0, 0], ["Pd", "4c", 0.1503, 0.8432, 0.5605], ["Sn", "2b", 0, 0.4097, 0.5], ["S", "4c", 0.1197, 0.5248, 0.3241], ["S", "4c", 0.182, 0.1332, 0.8088]]}}, "values": {"formation_energy_eV_per_atom": -0.908, "energy_above_hull_meV_per_atom": 105, "cohesive_energy_eV_per_atom": 4.07, "band_gap_eV": 0.82, "gap_is_direct": false, "least_direct_gap_eV": 1.12, "density_g_per_cm3": 5.39, "volume_Å3_per_atom": 23.01, "magnetic_order": "none", "formation_energy_with_spin_orbit_eV_per_atom": -0.905, "band_gap_with_spin_orbit_eV": 0.81, "least_direct_gap_with_spin_orbit_eV": 1.08, "dimensions_of_bonding": 3, "is_polar": true, "nearest_neighbours_Å": {"Pd–S": 2.35, "Sn–S": 2.43, "Ba–S": 3.22}, "neighbours": {"Ba": "8 S at 3.22 to 3.49 Å [2 more S at 4.16 Å]", "Pd": "4 S (3 at 2.35 to 2.39 and 1 at 3.29 Å), 1 Sn at 2.70 Å and 1 Pd at 2.90 Å [PdS₄, with angles of 84, 98, 120 and 176°]", "Sn": "4 S (2 at 2.43 and 2 at 2.60 Å) and 2 Pd at 2.70 Å [SnS₄, with angles of 89, 105, 107 and 154°]", "S1": "2 Pd at 2.36 and 2.39 Å, 1 Sn at 2.60 Å and 2 Ba at 3.22 and 3.41 Å", "S2": "2 Pd at 2.35 and 3.29 Å, 1 Sn at 2.43 Å and 2 Ba at 3.38 and 3.49 Å"}, "shortest_distances_of_other_pairs_Å": {"Ba–Pd": 3.63}, "lowest_mixture_of_other_formulas": [{"formula": "Ba2SnS4", "space_group": "P2_1/c", "share_of_atoms": 0.438, "formation_energy_eV_per_atom": -1.684, "structure_is_from": "the Materials Project"}, {"formula": "PdS", "space_group": "P4_2/m", "share_of_atoms": 0.375, "formation_energy_eV_per_atom": -0.467, "structure_is_from": "the Materials Project"}, {"formula": "PdSnS", "space_group": "P2_13", "share_of_atoms": 0.188, "formation_energy_eV_per_atom": -0.538, "structure_is_by_analogy": true}], "energy_above_that_mixture_meV_per_atom": 105}, "notes_on_the_results": {"notes": ["Through its 8 S, Ba shares edges with 2 Ba, 4 Pd and 2 Sn, and corners with 4 Ba, 8 Pd and 4 Sn. Through its 4 S, Pd shares edges with 2 Ba, 1 Pd and 1 Sn, and corners with 4 Ba, 2 Pd (Pd–S–Pd 116°) and 2 Sn. Through its 4 S, Sn shares edges with 2 Ba and 2 Pd, and corners with 4 Ba and 4 Pd.", "The formation energy is relative to bcc Ba, fcc Pd (ferromagnetic in r²SCAN, unlike the real metal; the moments lower that metal by about 10 meV per Pd atom), grey Sn and orthorhombic S₈.", "No moments survive from a start with parallel spins.", "The band gap is indirect, from the zone-boundary point k = (1, 0, −0.5) to a point near k = (0.36, 0, −0.07). The least direct gap lies at a point near k = (0.51, 0, −0.17). Here k is in the reciprocal axes of the conventional cell.", "At its size, the gap in r²SCAN is typically 20 to 40% too narrow, by our tests, and can be under half the real one."]}, "run_times": {"relaxation_and_ground_state": ["The learned potential PET-MAD, first guess at the structure, which DFT may not use (8 atoms): 16 s on 4 vCPUs (Intel Xeon).", "r²SCAN single point, 4 runs (8 atoms): from 9 s (60 k-points) to 24 s (245 k-points) on 4 vCPUs (AMD EPYC), summing to 65 s.", "r²SCAN relaxation (8 atoms, 96 k-points, 8 steps): 9 s on 16 vCPUs (AMD EPYC).", "r²SCAN single point with band energies (8 atoms, 144 k-points, bands at 174 k-points): 16 s on 16 vCPUs (AMD EPYC).", "r²SCAN single point with band energies, 2 runs (8 atoms, 144 k-points): 14 s (bands at 11 k-points) and 17 s (bands at 27 k-points) on 4 vCPUs (AMD EPYC).", "r²SCAN+SOC single point with band energies (8 atoms, 60 k-points, bands at 11 k-points): 9 s on 16 vCPUs (AMD EPYC).", "Together these used 17 vCPU-minutes."]}}